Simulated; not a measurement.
{"formula": "YGeCl5", "space_group": "C2/c", "property": "orbital make-up of the electronic states", "method": {"name": "r²SCAN+rVV10, with Löwdin's projections of the states", "program": "our DFT code", "known_error": "In our tests on 61 crystals, our DFT code and VASP agreed within 0.05 eV on a centre and 1 point on a share nine times in ten, but another choice of orbitals often changes a share by 10 to 60% of itself, and typically moves a centre by 0.1 eV, or by 0.3 for an early metal's d and 0.7 for a metal's p."}, "notes": ["Our DFT code projects the states on free atoms' orbitals, made orthogonal by Löwdin's method, and our own script averages over energy, so counts and shares are approximate.", "A shell's centre is the mean energy of the middle 80% of its filled states, over all its element's atoms, and its marks are the means around their 10% and 90% points. Its count includes its share of the bonds, so a formally empty shell has one too.", "Energies are from the valence-band top, and states are counted down to −17 eV. A shell may have gaps between its marks, so its centre is a mean and needn't be a level. Weight in a distant band can pull a mark far out, and the centre too.", "The shares of the highest filled and the lowest empty state are means over any states that are degenerate with them. Those within 0.3 eV can differ, since a flatter band nearby can outweigh that state.", "The rest of the states lies in shells that aren't named, such as most elements' outer s, or in no orbital, as between the atoms. Most metals' empty p shells aren't projected on, so their neighbours' counts and shares take in part of that weight.", "The d shell of Y is wide enough to take in part of the neighbours' states, so its weight in the filled states can be too high.", "The remaining notes are on the crystal's structure and ground state.", "The gap of a halide in r²SCAN+rVV10 is typically 25 to 35% too narrow, by our tests."], "caution": "The crystal's structure or ground state is in some doubt; see the notes after the results.", "structure": {"cell": {"a": 9.871, "b": 8.63, "c": 10.16, "beta": 114.65}, "sites": [["Y", "4c", 0.25, 0.25, 0], ["Ge", "4e", 0, 0.1113, 0.25], ["Cl", "4e", 0, 0.7354, 0.25], ["Cl", "8f", 0.0934, 0.317, 0.1492], ["Cl", "8f", 0.2051, 0.0447, 0.5136]], "relaxed_in": "r²SCAN+rVV10", "starting_structure": "a calculated one from the Alexandria database"}, "values": {"filled_shells": {"Y 4d": {"electrons_per_atom": 1.6, "centre_eV": null, "lower_mark_eV": null, "upper_mark_eV": -1.7}, "Ge 4s": {"electrons_per_atom": 1.9, "centre_eV": -5.54, "lower_mark_eV": -9.4, "upper_mark_eV": -0.2}, "Ge 4p": {"electrons_per_atom": 1.5, "centre_eV": null, "lower_mark_eV": null, "upper_mark_eV": -1.9}, "Cl 3p": {"electrons_per_atom": 5.4, "centre_eV": -2.39, "lower_mark_eV": -3.8, "upper_mark_eV": -1.2}}, "shares_within_0.3_eV_of_the_valence_band_top_percent": {"Cl 3p": 69, "Ge 4s": 25, "Ge 4p": 3, "Y 4d": 3, "the rest": 1}, "shares_within_0.3_eV_of_the_conduction_band_bottom_percent": {"Ge 4p": 62, "Y 4d": 19, "Cl 3p": 11, "the rest": 7}, "shares_of_the_highest_filled_state_percent": {"Cl 3p": 71, "Ge 4s": 25, "Ge 4p": 3, "the rest": 1}, "shares_of_the_lowest_empty_state_percent": {"Ge 4p": 64, "Y 4d": 17, "Cl 3p": 10, "the rest": 8}}, "ground_state": {"method": "r²SCAN+rVV10", "program": "our DFT code", "energy_above_hull_meV_per_atom": 101, "magnetic_order": "none"}, "notes_on_the_results": {"notes": ["Part of Y 4d lies far down, among the s bands, which pull its lower mark down to −14.6 eV, and can pull its centre too, which comes out at −4.42 eV, so neither is given as a value.", "Part of Ge 4p lies far down, among the s bands, which pull its lower mark down to −14.7 eV, and can pull its centre too, which comes out at −4.77 eV, so neither is given as a value.", "The remaining notes are on the crystal's structure and ground state.", "The crystal's relaxation moved far from the starting structure."]}, "run_times": {"this_property": ["Our DFT code, r²SCAN+rVV10 single point with density of states (14 atoms, 48 k-points, 486-point k-mesh for the density of states): 55 s on 16 vCPUs (Intel Xeon)."]}}